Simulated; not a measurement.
{"formula": "ZrO2", "space_group": "Pca2_1", "property": "point defect", "of": {"defect": "Fe on Zr's site"}, "method": {"name": "DD-RSH-CAM supercell at one k-point, with the atoms relaxed from where r²SCAN left them after a search in PBEsol, and corrected for its size", "program": "VASP 6.6.1, with our DFT code for the band gap and the permittivities, and pydefect 0.10.1 for the correction", "known_error": "Only four levels of V to Ni in semiconductors were checked, which were 0.5 eV from measured ones on average and up to 1.2; those tests had no relaxation in the hybrid. This method failed a later check on 3d metals on a host atom's site, though it would have passed without the cases in Ge. It missed 4 of 13 measured levels, and we allowed at most a fifth. With each missed one put at a band edge, it was off by 27% of the gap on average, and a guess of mid-gap by 28%. That leaves out 32 more, which it hadn't settled or hadn't been run for. Of the 8 in hosts other than Ge it missed 1, and was off by 19%, against that guess's 23%."}, "notes": ["Charges from +4 to −4 were calculated, in a supercell of 96 atoms whose images lie 10.6 Å apart. There, at one mean-value k-point, away from Γ, VASP relaxed 110 defect structures with PBEsol, and then, with r²SCAN, the best at each charge that the defect held. A relaxation stops, often at its first step in the second functional, once it is predicted to gain under 4 meV more in the first or 8 meV in the second, and that gain is counted. One that runs out of steps may have up to 50 meV left. The size correction (after Kumagai and Oba) uses a static permittivity of 22 to 28 by axis.", "The remaining notes are on the crystal's structure and ground state.", "The gap in r²SCAN is typically 20 to 30% too narrow, by our tests."], "caution": "Some of these results are doubtful; see the notes after them.", "structure": {"cell": {"a": 5.287, "b": 5.073, "c": 5.098}, "sites": [["Zr", "4a", 0.0306, 0.2336, 0], ["O", "4a", 0.1342, 0.4323, 0.3582], ["O", "4a", 0.2294, 0.9637, 0.7512]], "relaxed_in": "r²SCAN", "starting_structure": "a calculated one from the Materials Project"}, "values": {"stable_charges": null, "transition_levels": null}, "ground_state": {"method": "r²SCAN", "program": "our DFT code", "energy_above_hull_meV_per_atom": 17, "magnetic_order": "none"}, "notes_on_the_results": {"notes": ["VASP then relaxed the perfect cell and twelve of the defect's structures in DD-RSH-CAM, on the same lattice. The perfect cell's atoms moved by up to 0.06 Å, which gained 0.17 eV, and the defect's structures were given the same moves beforehand. The valence-band top is the perfect cell's highest level, moved by r²SCAN's step from its k-point to the true top. The gap of 6.44 eV is DD-RSH-CAM's by our DFT code on r²SCAN's structure, plus the 0.04 eV by which relaxing widened it at the cell's k-point. DD-RSH-CAM's share of exact exchange falls from 100% at short range to 20% at long range, which is the inverse of the crystal's electronic permittivity, and is half way between at 0.3 Å. Where a band edge is made of d levels whose shell isn't full, DD-RSH-CAM's gap can be far too wide: by 1 to 3 eV in the monoxides from MnO to NiO (Liu et al., 2020, J. Phys.: Condens. Matter 32, 015502). In our tests it is 0.7 eV too wide in TiO₂, whose shell is empty, and in LiCoO₂, whose cobalt has no moment, it is 6.5 eV where HSE06 gives 4.2.", "With r²SCAN, VASP also ran the states that are stable or nearly so in a larger supercell, of 192 atoms whose images lie 14.4 Å apart, but not every run there finished and came to rest. So they all keep the first cell's energies.", "Its levels in DD-RSH-CAM aren't settled, since not every run finished soundly.", "Counting from the valence-band top, the study from r²SCAN's energies, in HSE06's gap of 5.5 eV, has (+3/+1) at 0.39 eV; (+1/0) at 1.27 eV; (0/−1) at 1.40 eV; (−1/−2) at 3.58 eV; (−2/−3) at 5.12 eV; (−3/−4) at 5.26 eV. That puts (+3/+1) 5.10 eV, (+1/0) 4.23 eV, (0/−1) 4.10 eV, (−1/−2) 1.92 eV, (−2/−3) 0.38 eV and (−3/−4) 0.24 eV below HSE06's conduction-band bottom. Not all of that study's levels are settled.", "These further numbers aren't settled. By DD-RSH-CAM's own states, at +4, +3, +2, 0, −1, −2 and −4, (+4/+3) lies 1.02 eV above the valence-band top, (+3/+2) lies 1.19 eV above the valence-band top, (+2/0) lies 1.32 eV above the valence-band top, (0/−1) lies 1.70 eV above the valence-band top and (−1/−2) lies 2.27 eV below the conduction-band bottom.", "This defect has settled charges or levels only in r²SCAN, so no other functional confirms them.", "Across a series of dopants on Zr's site in this crystal, r²SCAN, HSE06 and DD-RSH-CAM agree on the trend of the levels that all three give as values. Among 12 dopants, 24 pairs of those levels have the same charges and lie at least 5% of the gap apart in some functional, and all three put 24 of these pairs in the same order. That leaves out any level that one of them doesn't settle, on which they may agree less. On whether a dopant can turn positive, negative, both or neither anywhere in the gap, they agree for 9 of the 10 whose stable charges all three give.", "The remaining notes are on the crystal's structure and ground state.", "The crystal lies 17 meV per atom above another structure of this formula, a measured one (COD 2300296) in space group P2_1/c."]}, "run_times": {"this_property": ["Our DFT code, r²SCAN DFPT permittivity and Born charges with their ground state (12 atoms, 72 k-points, further k-points of its own for the field's response): 13 s on 16 vCPUs (Intel Xeon).", "Our DFT code, RPA@r²SCAN dielectric matrix at one q-point with its ground state (12 atoms, 4 k-points, 1,227 empty bands, 150 eV screening cutoff): 19 s on 16 vCPUs (AMD EPYC).", "Our DFT code, DD-RSH-CAM single point (12 atoms, 36 k-points): 30 s on 16 vCPUs (Intel Xeon).", "Our DFT code, DD-RSH-CAM's screened stand-in single point with band energies (12 atoms, 36 k-points, bands at 8 k-points): 47 s on 16 vCPUs (Intel Xeon).", "Our DFT code, r²SCAN single point (12 atoms, 72 k-points): 4 s on 4 vCPUs (AMD EPYC).", "Our DFT code, HSE06 single point with band energies (12 atoms, 36 k-points, bands at 8 k-points): 55 s on 16 vCPUs (Intel Xeon).", "Our DFT code, r²SCAN single point with band energies (12 atoms, 128 k-points, bands at 4 k-points): 6 s on 4 vCPUs (AMD EPYC).", "Our DFT code, r²SCAN DFPT Γ-point phonons, permittivity and Born charges with their ground state (12 atoms, 72 k-points, further k-points of its own for the field's response): 13 s on 16 vCPUs (AMD EPYC).", "pydefect, finite-size charge corrections, 113 runs: 2 to 4 s each on 4 vCPUs (AMD EPYC), summing to 5.2 min.", "Its runs, timed or not, include those on the perfect crystal, and the semilocal search for the defect's structures."]}}